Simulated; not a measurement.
{"formula": "MgGeAs2", "space_group": "I-42d", "property": "core-level shift in X-ray photoemission", "of": {"line": "As 3d", "reference": "arsenic, in space group 166"}, "method": {"name": "r²SCAN without spin–orbit coupling, with a core electron taken out of one atom in a supercell of 64 atoms, and the valence electrons relaxed (ΔSCF). Our own script subtracts the reference crystal's result", "program": "VASP 6.6.1, with our DFT code and pydefect 0.10.1 for a charged supercell's images", "known_error": "In our tests on 31 lines of mostly covalent crystals with a gap and no oxygen or halogen, it missed the measured shifts by 0.3 eV on average, usually too high, and by about 0.9 in diamond, AlN and ZnS, while in ionic oxides most shifts were about 1 eV too high."}, "notes": ["The hole leaves the supercell charged. The screening part includes a correction of +0.18 eV for its periodic images, with the electrons' permittivity of 9.7 to 10.6 that our DFT code gives in r²SCAN.", "Counted from the valence band's top, as the known error's measurements of such crystals are too, a shift tells as much of that top as of the atom's charge. Counted from the Fermi level, as most spectra are, the line would lie higher by up to that top's real distance from the conduction band. The top is r²SCAN's, whose error differs between kinds of state, so a small shift between two crystals with unlike tops may be the functional's.", "A positive shift is a higher binding energy than the reference's. The initial-state part is from the level's depth in the ground state, and the screening part is positive where the hole is screened less well than in the reference. Satellites, vibrations and surfaces are left out.", "The level's depth is from the crystal's own cell, and the screening part from two runs of the supercell with the same settings, with the hole and without. There the hole's atom is a species of its own, and the others may have softer PAW files.", "The reference was calculated at its measured structure.", "The remaining notes are on the crystal's structure and ground state.", "The gap in r²SCAN is typically 20 to 30% too narrow, by our tests."], "caution": "Some of these results are doubtful; see the notes after them.", "structure": {"cell": {"a": 5.963, "c": 11.097}, "sites": [["Mg", "4a", 0, 0, 0], ["Ge", "4b", 0, 0, 0.5], ["As", "8d", 0.2753, 0.25, 0.125]], "relaxed_in": "r²SCAN", "starting_structure": "a calculated one from the Materials Project"}, "values": {"binding_energy_from_the_valence_band_top_eV": 40.16, "binding_energy_shift_eV": -1.54, "initial_state_part_eV": -1.87, "screening_part_eV": 0.33, "counted_from": "the valence band's top", "reference_counted_from": "the Fermi level"}, "ground_state": {"method": "r²SCAN", "program": "our DFT code", "energy_above_hull_meV_per_atom": 8, "magnetic_order": "none"}, "notes_on_the_results": {"notes": ["In the supercell of the reference, arsenic, the hole raises the Fermi level by 0.2 eV, so these energies may all be too low by up to that much."]}, "run_times": {"this_property": ["Our DFT code, r²SCAN DFPT permittivity and Born charges with their ground state (8 atoms, 200 k-points, 720-point k-mesh for the field's response in a reduced basis): 10 min on 16 vCPUs (AMD EPYC).", "pydefect, image-charge correction: 2 s on 4 vCPUs (Intel Xeon).", "Its runs, timed or not, include those on its reference."]}}